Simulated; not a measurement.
{"series": "Core levels of the products of the adsorption of Hf(NMe2)4 on hydroxylated amorphous oxides", "what_changes": "the oxide", "about": "These values are gathered from the members' own records, and the series may have further members that aren't given here. A pair of members is compared in the methods that have both. The methods disagree on it if two put it in opposite orders, each by more than any stated margin, and it's otherwise too close to tell if one is within that margin. Signs are counted likewise. A percentage is null where the mean size is within the margin. Agreement between methods doesn't show that they're right.", "quantities": [{"quantity": "Hf 4f7/2 binding energy from the clean face's vacuum level, in eV", "methods_and_checks": ["Plane-wave PAW DFT in VASP 6.6.1, as the difference of total energies with and without a core hole, corrected on a surface for the hole's periodic images. Each functional takes the same structure, which r²SCAN+rVV10 in our DFT code relaxed, mostly from a learned potential's proposal. Each element's binding energies are tied to one measured line, so the functionals' agreement on their size shows little, and it's their changes between members that test them. The runs have a frozen core, and on our test molecules r²SCAN's 2p shifts of Al, Si, P and S were on average 6 to 7% larger than all-electron PySCF's, by up to 0.6 eV, and some metals' were off by as large a share or more. A small shift whose initial- and final-state parts nearly cancel can be off by a larger one. A member with unlike atoms of an element gives the sort that its note names. Unless the quantity names an element, that atom can be of another element from one member to the next, as the one that binds comes first. Outside metals each face has its own zero, its vacuum level, so a change of binding energy between faces includes that of their potentials, and spectra wouldn't show it as it stands. Members can differ in their site and coverage, and their own records have the known errors."], "members": [{"member": "amorphous HfO₂ with 6.7 OH per nm²", "note": "4f7/2 of Hf in C8H25HfN4, bonded to 4 N, and to 2 O of the surface; its sort is unchecked against measurements", "r²SCAN": 20.57, "HSE06": 20.6, "PBEsol": 20.19}, {"member": "amorphous Ta₂O₅ with 4.7 OH per nm²", "note": "4f7/2 of Hf in C8H26HfN4, bonded to 4 N, and to 2 O of the surface; its sort is unchecked against measurements", "r²SCAN": 21.0, "HSE06": 21.03, "PBEsol": 20.6}], "agreement": {"margin": 0.1, "all methods": {"on_each_member's_sign": {"agree": 2, "disagree": 0}, "on_each_pair's_order": {"agree": 1, "disagree": 0}}, "HSE06 against r²SCAN": {"on_each_member's_sign": {"agree": 2, "disagree": 0}, "on_each_pair's_order": {"agree": 1, "disagree": 0}, "mean_difference": 0.03, "mean_absolute_difference_as_percent_of_the_mean_size": 0.1, "mean_absolute_difference_in_changes_between_members_as_percent_of_their_mean_size": 0.0}, "PBEsol against r²SCAN": {"on_each_member's_sign": {"agree": 2, "disagree": 0}, "on_each_pair's_order": {"agree": 1, "disagree": 0}, "mean_difference": -0.39, "mean_absolute_difference_as_percent_of_the_mean_size": 1.9, "mean_absolute_difference_in_changes_between_members_as_percent_of_their_mean_size": 4.7}}}, {"quantity": "shift from free Hf(NMe2)4's Hf bonded to 4 N, in eV", "methods_and_checks": ["Plane-wave PAW DFT in VASP 6.6.1, as the difference of total energies with and without a core hole, corrected on a surface for the hole's periodic images. Each functional takes the same structure, which r²SCAN+rVV10 in our DFT code relaxed, mostly from a learned potential's proposal. Each element's binding energies are tied to one measured line, so the functionals' agreement on their size shows little, and it's their changes between members that test them. The runs have a frozen core, and on our test molecules r²SCAN's 2p shifts of Al, Si, P and S were on average 6 to 7% larger than all-electron PySCF's, by up to 0.6 eV, and some metals' were off by as large a share or more. A small shift whose initial- and final-state parts nearly cancel can be off by a larger one. A member with unlike atoms of an element gives the sort that its note names. Unless the quantity names an element, that atom can be of another element from one member to the next, as the one that binds comes first. Outside metals each face has its own zero, its vacuum level, so a change of binding energy between faces includes that of their potentials, and spectra wouldn't show it as it stands. Members can differ in their site and coverage, and their own records have the known errors."], "members": [{"member": "amorphous HfO₂ with 6.7 OH per nm²", "note": "4f7/2 of Hf in C8H25HfN4, bonded to 4 N, and to 2 O of the surface; counted from free Hf(NMe2)4's Hf bonded to 4 N; its sort is unchecked against measurements", "r²SCAN": 0.38, "HSE06": 0.41, "PBEsol": 0.27}, {"member": "amorphous Ta₂O₅ with 4.7 OH per nm²", "note": "4f7/2 of Hf in C8H26HfN4, bonded to 4 N, and to 2 O of the surface; counted from free Hf(NMe2)4's Hf bonded to 4 N; its sort is unchecked against measurements", "r²SCAN": 0.8, "HSE06": 0.85, "PBEsol": 0.68}], "agreement": {"margin": 0.1, "all methods": {"on_each_member's_sign": {"agree": 2, "disagree": 0}, "on_each_pair's_order": {"agree": 1, "disagree": 0}}, "HSE06 against r²SCAN": {"on_each_member's_sign": {"agree": 2, "disagree": 0}, "on_each_pair's_order": {"agree": 1, "disagree": 0}, "mean_difference": 0.04, "mean_absolute_difference_as_percent_of_the_mean_size": 6.8, "mean_absolute_difference_in_changes_between_members_as_percent_of_their_mean_size": 4.8}, "PBEsol against r²SCAN": {"on_each_member's_sign": {"agree": 2, "disagree": 0}, "on_each_pair's_order": {"agree": 1, "disagree": 0}, "mean_difference": -0.115, "mean_absolute_difference_as_percent_of_the_mean_size": 19.5, "mean_absolute_difference_in_changes_between_members_as_percent_of_their_mean_size": 2.4}}}, {"quantity": "N 1s binding energy from the clean face's vacuum level, in eV", "methods_and_checks": ["Plane-wave PAW DFT in VASP 6.6.1, as the difference of total energies with and without a core hole, corrected on a surface for the hole's periodic images. Each functional takes the same structure, which r²SCAN+rVV10 in our DFT code relaxed, mostly from a learned potential's proposal. Each element's binding energies are tied to one measured line, so the functionals' agreement on their size shows little, and it's their changes between members that test them. The runs have a frozen core, and on our test molecules r²SCAN's 2p shifts of Al, Si, P and S were on average 6 to 7% larger than all-electron PySCF's, by up to 0.6 eV, and some metals' were off by as large a share or more. A small shift whose initial- and final-state parts nearly cancel can be off by a larger one. A member with unlike atoms of an element gives the sort that its note names. Unless the quantity names an element, that atom can be of another element from one member to the next, as the one that binds comes first. Outside metals each face has its own zero, its vacuum level, so a change of binding energy between faces includes that of their potentials, and spectra wouldn't show it as it stands. Members can differ in their site and coverage, and their own records have the known errors."], "members": [{"member": "amorphous HfO₂ with 6.7 OH per nm²", "note": "1s of N in C8H25HfN4, bonded to 2 C and Hf, and to Hf of the surface; its sort is unchecked against measurements", "r²SCAN": 402.43, "HSE06": 402.55, "PBEsol": 402.54}, {"member": "amorphous Ta₂O₅ with 4.7 OH per nm²", "note": "1s of N in C8H26HfN4, bonded to H, 2 C and Hf; its sort is unchecked against measurements", "r²SCAN": 404.84, "HSE06": 404.95, "PBEsol": 404.84}], "agreement": {"margin": 0.1, "all methods": {"on_each_member's_sign": {"agree": 2, "disagree": 0}, "on_each_pair's_order": {"agree": 1, "disagree": 0}}, "HSE06 against r²SCAN": {"on_each_member's_sign": {"agree": 2, "disagree": 0}, "on_each_pair's_order": {"agree": 1, "disagree": 0}, "mean_difference": 0.115, "mean_absolute_difference_as_percent_of_the_mean_size": 0.0, "mean_absolute_difference_in_changes_between_members_as_percent_of_their_mean_size": 0.4}, "PBEsol against r²SCAN": {"on_each_member's_sign": {"agree": 2, "disagree": 0}, "on_each_pair's_order": {"agree": 1, "disagree": 0}, "mean_difference": 0.055, "mean_absolute_difference_as_percent_of_the_mean_size": 0.0, "mean_absolute_difference_in_changes_between_members_as_percent_of_their_mean_size": 4.6}}}, {"quantity": "shift from free Hf(NMe2)4's N bonded to 2 C and Hf, in eV", "methods_and_checks": ["Plane-wave PAW DFT in VASP 6.6.1, as the difference of total energies with and without a core hole, corrected on a surface for the hole's periodic images. Each functional takes the same structure, which r²SCAN+rVV10 in our DFT code relaxed, mostly from a learned potential's proposal. Each element's binding energies are tied to one measured line, so the functionals' agreement on their size shows little, and it's their changes between members that test them. The runs have a frozen core, and on our test molecules r²SCAN's 2p shifts of Al, Si, P and S were on average 6 to 7% larger than all-electron PySCF's, by up to 0.6 eV, and some metals' were off by as large a share or more. A small shift whose initial- and final-state parts nearly cancel can be off by a larger one. A member with unlike atoms of an element gives the sort that its note names. Unless the quantity names an element, that atom can be of another element from one member to the next, as the one that binds comes first. Outside metals each face has its own zero, its vacuum level, so a change of binding energy between faces includes that of their potentials, and spectra wouldn't show it as it stands. Members can differ in their site and coverage, and their own records have the known errors."], "members": [{"member": "amorphous HfO₂ with 6.7 OH per nm²", "note": "1s of N in C8H25HfN4, bonded to 2 C and Hf, and to Hf of the surface; counted from free Hf(NMe2)4's N bonded to 2 C and Hf; its sort is unchecked against measurements", "r²SCAN": -0.53, "HSE06": -0.45, "PBEsol": -0.59}, {"member": "amorphous Ta₂O₅ with 4.7 OH per nm²", "note": "1s of N in C8H26HfN4, bonded to H, 2 C and Hf; counted from free Hf(NMe2)4's N bonded to 2 C and Hf; its sort is unchecked against measurements", "r²SCAN": 1.88, "HSE06": 1.94, "PBEsol": 1.71}], "agreement": {"margin": 0.1, "all methods": {"on_each_member's_sign": {"agree": 2, "disagree": 0}, "on_each_pair's_order": {"agree": 1, "disagree": 0}}, "HSE06 against r²SCAN": {"on_each_member's_sign": {"agree": 2, "disagree": 0}, "on_each_pair's_order": {"agree": 1, "disagree": 0}, "mean_difference": 0.07, "mean_absolute_difference_as_percent_of_the_mean_size": 5.8, "mean_absolute_difference_in_changes_between_members_as_percent_of_their_mean_size": 0.8}, "PBEsol against r²SCAN": {"on_each_member's_sign": {"agree": 2, "disagree": 0}, "on_each_pair's_order": {"agree": 1, "disagree": 0}, "mean_difference": -0.115, "mean_absolute_difference_as_percent_of_the_mean_size": 9.5, "mean_absolute_difference_in_changes_between_members_as_percent_of_their_mean_size": 4.6}}}, {"quantity": "C 1s binding energy from the clean face's vacuum level, in eV", "methods_and_checks": ["Plane-wave PAW DFT in VASP 6.6.1, as the difference of total energies with and without a core hole, corrected on a surface for the hole's periodic images. Each functional takes the same structure, which r²SCAN+rVV10 in our DFT code relaxed, mostly from a learned potential's proposal. Each element's binding energies are tied to one measured line, so the functionals' agreement on their size shows little, and it's their changes between members that test them. The runs have a frozen core, and on our test molecules r²SCAN's 2p shifts of Al, Si, P and S were on average 6 to 7% larger than all-electron PySCF's, by up to 0.6 eV, and some metals' were off by as large a share or more. A small shift whose initial- and final-state parts nearly cancel can be off by a larger one. A member with unlike atoms of an element gives the sort that its note names. Unless the quantity names an element, that atom can be of another element from one member to the next, as the one that binds comes first. Outside metals each face has its own zero, its vacuum level, so a change of binding energy between faces includes that of their potentials, and spectra wouldn't show it as it stands. Members can differ in their site and coverage, and their own records have the known errors."], "members": [{"member": "amorphous HfO₂ with 6.7 OH per nm²", "note": "1s of C in C8H25HfN4, bonded to 3 H and N; its sort is unchecked against measurements", "r²SCAN": 290.31, "HSE06": 290.36, "PBEsol": 290.25}, {"member": "amorphous Ta₂O₅ with 4.7 OH per nm²", "note": "1s of C in C8H26HfN4, bonded to 3 H and N; the mean of 1 at 289.81 and 7 at 290.83 in r²SCAN; its sort is unchecked against measurements", "r²SCAN": 290.7, "HSE06": 290.75, "PBEsol": 290.64}], "agreement": {"margin": 0.1, "all methods": {"on_each_member's_sign": {"agree": 2, "disagree": 0}, "on_each_pair's_order": {"agree": 1, "disagree": 0}}, "HSE06 against r²SCAN": {"on_each_member's_sign": {"agree": 2, "disagree": 0}, "on_each_pair's_order": {"agree": 1, "disagree": 0}, "mean_difference": 0.05, "mean_absolute_difference_as_percent_of_the_mean_size": 0.0, "mean_absolute_difference_in_changes_between_members_as_percent_of_their_mean_size": 0.0}, "PBEsol against r²SCAN": {"on_each_member's_sign": {"agree": 2, "disagree": 0}, "on_each_pair's_order": {"agree": 1, "disagree": 0}, "mean_difference": -0.06, "mean_absolute_difference_as_percent_of_the_mean_size": 0.0, "mean_absolute_difference_in_changes_between_members_as_percent_of_their_mean_size": 0.0}}}, {"quantity": "shift from free Hf(NMe2)4's C bonded to 3 H and N, in eV", "methods_and_checks": ["Plane-wave PAW DFT in VASP 6.6.1, as the difference of total energies with and without a core hole, corrected on a surface for the hole's periodic images. Each functional takes the same structure, which r²SCAN+rVV10 in our DFT code relaxed, mostly from a learned potential's proposal. Each element's binding energies are tied to one measured line, so the functionals' agreement on their size shows little, and it's their changes between members that test them. The runs have a frozen core, and on our test molecules r²SCAN's 2p shifts of Al, Si, P and S were on average 6 to 7% larger than all-electron PySCF's, by up to 0.6 eV, and some metals' were off by as large a share or more. A small shift whose initial- and final-state parts nearly cancel can be off by a larger one. A member with unlike atoms of an element gives the sort that its note names. Unless the quantity names an element, that atom can be of another element from one member to the next, as the one that binds comes first. Outside metals each face has its own zero, its vacuum level, so a change of binding energy between faces includes that of their potentials, and spectra wouldn't show it as it stands. Members can differ in their site and coverage, and their own records have the known errors."], "members": [{"member": "amorphous HfO₂ with 6.7 OH per nm²", "note": "1s of C in C8H25HfN4, bonded to 3 H and N; counted from free Hf(NMe2)4's C bonded to 3 H and N (the mean of 8 such atoms, at 290.92 eV in r²SCAN, which lie from 290.85 to 290.98); its sort is unchecked against measurements", "r²SCAN": -0.61, "HSE06": -0.58, "PBEsol": -0.64}, {"member": "amorphous Ta₂O₅ with 4.7 OH per nm²", "note": "1s of C in C8H26HfN4, bonded to 3 H and N; the mean of 1 at -1.11 and 7 at -0.09 in r²SCAN; counted from free Hf(NMe2)4's C bonded to 3 H and N (the mean of 8 such atoms, at 290.92 eV in r²SCAN, which lie from 290.85 to 290.98); its sort is unchecked against measurements", "r²SCAN": -0.22, "HSE06": -0.19, "PBEsol": -0.26}], "agreement": {"margin": 0.1, "all methods": {"on_each_member's_sign": {"agree": 2, "disagree": 0}, "on_each_pair's_order": {"agree": 1, "disagree": 0}}, "HSE06 against r²SCAN": {"on_each_member's_sign": {"agree": 2, "disagree": 0}, "on_each_pair's_order": {"agree": 1, "disagree": 0}, "mean_difference": 0.03, "mean_absolute_difference_as_percent_of_the_mean_size": 7.2, "mean_absolute_difference_in_changes_between_members_as_percent_of_their_mean_size": 0.0}, "PBEsol against r²SCAN": {"on_each_member's_sign": {"agree": 2, "disagree": 0}, "on_each_pair's_order": {"agree": 1, "disagree": 0}, "mean_difference": -0.035, "mean_absolute_difference_as_percent_of_the_mean_size": 8.4, "mean_absolute_difference_in_changes_between_members_as_percent_of_their_mean_size": 2.6}}}, {"quantity": "shift from the substrate's own line, of a surface atom that the species has changed, in eV", "methods_and_checks": ["Plane-wave PAW DFT in VASP 6.6.1, as the difference of total energies with and without a core hole, corrected on a surface for the hole's periodic images. Each functional takes the same structure, which r²SCAN+rVV10 in our DFT code relaxed, mostly from a learned potential's proposal. Each element's binding energies are tied to one measured line, so the functionals' agreement on their size shows little, and it's their changes between members that test them. The runs have a frozen core, and on our test molecules r²SCAN's 2p shifts of Al, Si, P and S were on average 6 to 7% larger than all-electron PySCF's, by up to 0.6 eV, and some metals' were off by as large a share or more. A small shift whose initial- and final-state parts nearly cancel can be off by a larger one. A member with unlike atoms of an element gives the sort that its note names. Unless the quantity names an element, that atom can be of another element from one member to the next, as the one that binds comes first. Outside metals each face has its own zero, its vacuum level, so a change of binding energy between faces includes that of their potentials, and spectra wouldn't show it as it stands. Members can differ in their site and coverage, and their own records have the known errors."], "members": [{"member": "amorphous HfO₂ with 6.7 OH per nm²", "note": "4f7/2 of surface Hf bonded to 6 O, and to N of the species; its sort is unchecked against measurements", "r²SCAN": 0.47, "HSE06": 0.53, "PBEsol": 0.42}, {"member": "amorphous Ta₂O₅ with 4.7 OH per nm²", "note": "1s of surface O bonded to 2 Ta, and to Hf of the species; its sort is unchecked against measurements", "r²SCAN": -0.01, "HSE06": -0.02, "PBEsol": -0.05}], "agreement": {"margin": 0.1, "all methods": {"on_each_member's_sign": {"agree": 1, "disagree": 0, "too_close_to_tell": 1}, "on_each_pair's_order": {"agree": 1, "disagree": 0}}, "HSE06 against r²SCAN": {"on_each_member's_sign": {"agree": 1, "disagree": 0, "too_close_to_tell": 1}, "on_each_pair's_order": {"agree": 1, "disagree": 0}, "mean_difference": 0.025, "mean_absolute_difference_as_percent_of_the_mean_size": 14.6, "mean_absolute_difference_in_changes_between_members_as_percent_of_their_mean_size": 14.6}, "PBEsol against r²SCAN": {"on_each_member's_sign": {"agree": 1, "disagree": 0, "too_close_to_tell": 1}, "on_each_pair's_order": {"agree": 1, "disagree": 0}, "mean_difference": -0.045, "mean_absolute_difference_as_percent_of_the_mean_size": 18.8, "mean_absolute_difference_in_changes_between_members_as_percent_of_their_mean_size": 2.1}}}]}